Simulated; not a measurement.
{"formula": "Sr3Pb2SnSe6", "space_group": "C2/m", "property": "relaxed structure and formation energy", "method": {"name": "r²SCAN+rVV10", "program": "dft"}, "notes": ["A learned potential took the relaxation's first steps, and DFT finished it. No distortion of lower symmetry was looked for, except any that an order of spins or orbitals brings, so the crystal may be unstable against one.", "The values with spin–orbit coupling rest on a further run, with no atom moved. All the others leave it out. In our tests on four compounds of Pb, formation energies lay 0.12 eV per atom below measured enthalpies on average without the coupling, and 0.03 below with it.", "The hull is built from a list of measured and predicted phases of these elements, in the same method. Most of those were relaxed by a learned potential and then loosely by DFT, which in a few left the potential's cell as it was.", "Without spin–orbit coupling, which lowers free atoms of Tl, Pb, Bi and Po, the cohesive energy is too high.", "A label such as Sr1 counts that element's sites, in the structure's order.", "The formation energy is relative to fcc Sr (ferromagnetic in r²SCAN+rVV10, unlike the real metal; the moments lower that metal by about 8 meV per Sr atom), fcc Pb, grey Sn and trigonal Se.", "Our list of phases has no other structure of this formula, so none was compared.", "Without spin–orbit coupling, the gap in r²SCAN+rVV10 of a compound of Pb, Bi or Po can be far wider than the real one, as it is in PbTe and Bi₂Te₃.", "With spin–orbit coupling a gap in r²SCAN+rVV10 is usually too narrow, so it needn't be nearer the real one than the gap without."], "values": {"formation_energy_eV_per_atom": -1.458, "energy_above_hull_meV_per_atom": 42, "cohesive_energy_eV_per_atom": 4.1, "band_gap_eV": 1.58, "gap_is_direct": true, "least_direct_gap_eV": 1.58, "density_g_per_cm3": 5.94, "volume_Å3_per_atom": 29.6, "magnetic_order": "none", "formation_energy_with_spin_orbit_eV_per_atom": -1.416, "band_gap_with_spin_orbit_eV": 1.27, "least_direct_gap_with_spin_orbit_eV": 1.27, "dimensions_of_bonding": 3, "is_polar": false, "nearest_neighbours_Å": {"Sn–Se": 3.06, "Pb–Se": 3.08, "Sr–Se": 3.09}, "neighbours": {"Sr1 and Sr2": "6 Se at 3.09 to 3.12 Å [SrSe₆ octahedron]", "Pb": "6 Se at 3.08 to 3.11 Å [PbSe₆ octahedron]", "Sn": "6 Se (2 at 3.06 and 4 at 3.07 Å) [SnSe₆ octahedron]", "Se1": "1 Sn at 3.06 Å, 3 Sr (2 at 3.09 and 1 at 3.12 Å) and 2 Pb at 3.09 Å", "Se2": "3 Sr at 3.09 Å and 3 Pb (2 at 3.10 and 1 at 3.11 Å)", "Se3": "2 Sn at 3.07 Å, 1 Pb at 3.08 Å and 3 Sr (1 at 3.09 and 2 at 3.12 Å)"}, "lowest_mixture_of_other_formulas": [{"formula": "SrPbSe2", "space_group": "P4/mmm", "share_of_atoms": 0.667, "formation_energy_eV_per_atom": -1.533, "structure_is_from": "Alexandria"}, {"formula": "SnSe", "space_group": "Pnma", "share_of_atoms": 0.167, "formation_energy_eV_per_atom": -0.478, "structure_is_from": "the Materials Project"}, {"formula": "SrSe", "space_group": "Fm-3m", "share_of_atoms": 0.167, "formation_energy_eV_per_atom": -2.388, "structure_is_from": "the Materials Project"}], "energy_above_that_mixture_meV_per_atom": 42}, "structure": {"cell": {"a": 19.089, "b": 4.369, "c": 8.761, "beta": 103.52}, "sites": [["Sr", "2a", 0, 0, 0], ["Sr", "4i", 0.3331, 0, 0.6668], ["Pb", "4i", 0.3341, 0, 0.1678], ["Sn", "2c", 0, 0, 0.5], ["Se", "4i", 0.1651, 0, 0.5818], ["Se", "4i", 0.1665, 0, 0.0832], ["Se", "4i", 0.4997, 0, 0.7459]], "relaxed_in": "r²SCAN+rVV10", "before_relaxation": {"source": "a calculated one from the Alexandria database", "space_group": "C2/m", "cell": {"a": 19.274, "b": 4.413, "c": 8.847, "beta": 103.43}, "sites": [["Sr", "2a", 0, 0, 0], ["Sr", "4i", 0.3331, 0, 0.6671], ["Pb", "4i", 0.3341, 0, 0.1682], ["Sn", "2c", 0, 0, 0.5], ["Se", "4i", 0.1651, 0, 0.5812], ["Se", "4i", 0.1664, 0, 0.0832], ["Se", "4i", 0.4996, 0, 0.7464]]}}, "notes_on_the_results": {"notes": ["Through its 6 Se, Sr1 shares edges with 6 Sr, 4 Pb and 2 Sn, and corners with 2 Pb and 4 Sn. Through its 6 Se, Sr2 shares edges with 6 Sr, 4 Pb and 2 Sn, and corners with 5 Pb and 1 Sn. Through its 6 Se, Pb shares edges with 6 Sr, 4 Pb and 2 Sn, and corners with 6 Sr. Through its 6 Se, Sn shares edges with 6 Sr, 4 Pb and 2 Sn, and corners with 6 Sr.", "No moments survive from a start with parallel spins.", "The band gap is direct, at the zone-boundary point k = (1, 0, −0.5). Here k is in the reciprocal axes of the conventional cell."], "on_the_method": {"known_error": "On compounds with a large volume per atom in our tests, it missed measured formation enthalpies by 0.06 eV per atom and volumes by 1.7% on average. Its competing phases and elements may have used any of our builds. Put on one zero, their energies agreed within 0.13 meV per atom in nine of ten, but about one magnetic run in fifty ended in another state."}}, "run_times": {"relaxation_and_ground_state": ["The learned potential PET-MAD, first guess at the structure, which DFT may not use (12 atoms): 9 s on 4 vCPUs (AMD EPYC).", "r²SCAN+rVV10 single point, 2 runs (12 atoms): 14 s (25 k-points) and 35 s (36 k-points, spin-polarised) on 4 vCPUs (Intel Xeon).", "r²SCAN+rVV10 relaxation, 2 runs (12 atoms): 11 s (36 k-points, 6 steps) and 13 s (120 k-points, 2 steps) on 16 vCPUs (Intel Xeon).", "r²SCAN+rVV10 single point with band energies (12 atoms, 36 k-points, bands at 65 k-points): 11 s on 16 vCPUs (Intel Xeon).", "r²SCAN+rVV10 single point with band energies (12 atoms, 36 k-points, bands at 5 k-points): 18 s on 4 vCPUs (Intel Xeon).", "r²SCAN+rVV10+SOC single point with band energies, 2 runs (12 atoms, 25 k-points): 10 s (with a search for the band edges over many further k-points) and 14 s (bands at 9 k-points) on 16 vCPUs.", "Together these used 21 vCPU-minutes."]}}